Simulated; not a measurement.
{"formula": "LiUO2(AsO4)", "space_group": "P-1", "property": "large polarons", "method": {"name": "r²SCAN, by Fröhlich's model and Feynman's solution of it, from the band masses, the Born charges and the vibrations at Γ", "program": "dft", "known_error": "In our tests on six simple semiconductors and halides, the electrons' coupling lay within 20% of the value that follows from measurements in five (listed by Devreese, arXiv:cond-mat/0004497) and was half of it in CuCl (whose measured phonon we took from memory), and holes, edges of d or f bands and compounds of Pb, Bi or Po weren't tested."}, "notes": ["Spin–orbit coupling is left out. Where an edge is made of the levels of U or As, other than s levels, it can change that carrier's mass severalfold, and the other values change with the mass.", "Masses are in electron masses, at the polar phonons' energy from each band edge, and α is the Fröhlich coupling. The model leaves out short-range forces, which can trap a carrier whatever its α.", "Here k is in the reciprocal vectors of the cell that is given.", "The remaining notes are on the crystal's structure and ground state.", "Where empty 5f levels set the gap, that in r²SCAN can be far narrower than a hybrid functional's, and we haven't tested it against measurement.", "With spin–orbit coupling a gap in r²SCAN is usually too narrow, so it needn't be nearer the real one than the gap without."], "caution": "Some of these results are doubtful; see the notes after them.", "values": {"electron_frohlich_coupling": null, "electron_polaron_binding_meV": null, "electron_polaron_mass_m_e": null, "hole_frohlich_coupling": null, "hole_polaron_binding_meV": null, "hole_polaron_mass_m_e": null, "mean_longitudinal_polar_phonon_meV": 63}, "structure": {"cell": {"a": 5.044, "b": 5.338, "c": 10.11, "alpha": 89.42, "beta": 97.24, "gamma": 104.84}, "sites": [["Li", "2i", 0.0464, 0.4383, 0.7708], ["U", "1a", 0, 0, 0], ["U", "1h", 0.5, 0.5, 0.5], ["As", "2i", 0.4141, 0.0161, 0.7418], ["O", "2i", 0.1803, 0.4964, 0.3972], ["O", "2i", 0.189, 0.8284, 0.8364], ["O", "2i", 0.2302, 0.308, 0.9747], ["O", "2i", 0.2755, 0.8594, 0.1661], ["O", "2i", 0.286, 0.257, 0.6729], ["O", "2i", 0.4587, 0.8285, 0.6195]], "relaxed_in": "r²SCAN", "starting_structure": "a calculated one from the Materials Project"}, "ground_state": {"method": "r²SCAN", "program": "dft", "energy_above_hull_meV_per_atom": 0, "magnetic_order": "none"}, "notes_on_the_results": {"notes": ["ε∞ is 3.23 and ε₀ is 8.17, and 1/ε∞ − 1/ε₀, as a mean over directions, is 0.187. The longitudinal polar modes that screen most lie between 32 and 118 meV. One mean stands for them only roughly.", "Electrons, at the zone-boundary point k = (−0.5, 0.5, 0.5): their bands are flat in some direction, so they have no mass, and the model doesn't apply.", "Holes, at the zone-boundary point k = (0.5, −0.5, 0): the conductivity mass is 11, and α uses ⟨√m⟩² = 17. Summed over the polar modes, α is 11.83, and with a mean phonon of 63 meV the length √(ħ/2mω) is 1.9 Å. The polaron is bound by 1120 meV, and its mass is 12000. With the band's anisotropy, the coupling is taken to add to the polaron's mass as α = 16.02 would in a round band. By direction and band, the masses run from about 7.1 to 330 or more, so one mass stands for them only roughly. The polaron's binding and mass are unsure, since so strongly coupled a carrier may well trap itself and hop, which a large polaron's model doesn't describe. None of these numbers for the holes counts as a value, since in r²SCAN another valley at the zone-boundary point k = (0.5, 0, −0.5), or a flat stretch of the band, lies within 0.05 eV of their edge, and the model leaves that out."]}, "run_times": {"this_property": ["r²SCAN DFPT Γ-point phonons, permittivity and Born charges with their ground state (18 atoms, 60 k-points, 144-point k-mesh for the field's response in a reduced basis): 27 min on 16 vCPUs (Intel Xeon).", "r²SCAN single point with band energies, 4 runs (18 atoms, 40 k-points): from 9 s (bands at 22 k-points) to 19 s (bands at 189 k-points) on 16 vCPUs (Intel Xeon), summing to 52 s.", "r²SCAN single point with band energies (18 atoms, 40 k-points, bands at 7 k-points): 19 s on 4 vCPUs (Intel Xeon).", "Together these used 7.5 vCPU-hours."]}}